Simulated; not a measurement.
{"material": "amorphous SiO₂/largely crystalline HfO₂ with an oxide layer of 75% Al and 25% W", "family": "dipole layers between amorphous silica and largely crystalline hafnia", "design": {"dopant": "W", "codopant": "Al", "share": 75}, "added_cations_1e14_per_cm2": {"Al": 5.44, "W": 1.81}, "method": "Learned potentials made this structure. NEP89 quenched the two films, and PET-MAD relaxed them, and then, with every mass set to 25 u, melted the middle of the stack at 5000 K, held it at 3200 K for 4.5 ps, cooled it to 1400 K in 9 ps and then to 100 K, and relaxed it. r²SCAN at 500 eV (PAW, Γ point, dipole correction) then relaxed it for up to 12 steps, towards 0.12 eV/Å. Atoms tagged 0 stayed where the potentials put them, and those tagged 2 moved as one body. The undoped stacks' and crystalline oxides' values were calculated beforehand in the DFT code, with the same PAW files. A threshold shift is the vacuum step of a blank, which is the same stack with a layer of HfO₂, less this stack's.", "check_against_measurements": "This method missed its check: for six elements, differences between mean shifts were 0.32 V off, where 0.25 was allowed and predicting no change gives 0.44. That supports a large change's direction, and not its size. The other quantities are unchecked. Measured with Al alone, in other stacks: +40 mV for each 10¹⁴/cm² (Suarez-Segovia et al., IEEE Electron Device Letters), and +0.12 V for 0.56 nm of its oxide (Zheng et al., IEEE Transactions on Electron Devices, 2022). No measured shift was compared for W.", "limits": "There is no silicon channel, gate metal or fixed charge, and the layer was put at the interface by hand. The potentials have no explicit long-range electrostatics. PET-MAD's energies favour large dipoles more than r²SCAN's do, so it probably exaggerates differences between layers. The slab's free faces can set its gap. The melt's height is fixed by an assumed volume for each oxide, which the added thickness mostly repeats.", "note": "This is one small glass. Its step scatters from glass to glass by 0.6 to 1.2 V, depending on the layer, so only the mean of many is a prediction. A state's shares are as the DFT code divides it among the atoms, and another division would give other shares.", "zero_of_the_shifts": "The blank only adds HfO₂ to HfO₂, which should shift nothing, yet its vacuum step lies 0.26 ± 0.05 V from that of the stack with no layer, for an unknown cause. So the zero of these shifts is unsure by about that much, and those from the blank were mostly more negative than the measured ones.", "threshold_shift_of_all_cells_V": {"mean": 0.065, "standard_error": 0.077, "cells": 125, "mean_from_the_stack_with_no_layer": 0.329}, "r2SCAN": {"vacuum_step_hafnia_less_silica_eV": -1.351, "slab_gap_eV": 3.261, "highest_filled_state_shares": {"O": 0.95, "Si": 0.0, "Hf": 0.05, "Al": 0.0, "W": 0.0}, "lowest_empty_state_shares": {"O": 0.41, "Si": 0.01, "Hf": 0.04, "Al": 0.01, "W": 0.53}, "threshold_shift_V": 0.804, "largest_force_left_eV_per_angstrom": 0.08, "dopants": {"Al": {"effective_coordination_number": 4.2, "oxygen_bond_angstrom": 1.801, "share_of_its_oxygens_on_Si": 0.38, "share_of_its_oxygens_on_Hf": 0.57}, "W": {"effective_coordination_number": 3.89, "oxygen_bond_angstrom": 1.776, "share_of_its_oxygens_on_Si": 0.12, "share_of_its_oxygens_on_Hf": 0.38}}, "Si_O_Si_bridges": 43, "oxygens_on_one_Si": 10, "O_O_bonds": 0}, "structure_from_the_learned_potentials": {"cell_angstrom": [10.5, 10.5, 29.0], "elements": "O O Si Si O O O O O Si O O O Si Si Si O O Si O Si O O Si O Si O Si O O O O O O O Si Si O Si O Si Si Si O O O Si Si O Si O O O O Si O O Si O O O O O O Si O O O O O Si O Hf O O O O Hf Hf Hf O O O O O Hf O Hf O Hf O O O O Hf Hf O O Hf O O O Hf Hf Hf O O O O Hf O O Hf O O Hf Hf O O O O O O O O Hf O Hf O O O O Hf O O O Hf Hf O Hf O O Hf O Al O O W O Al O Al Al O O O O Al O W O O O Al O O O", "tags": "01011100010100111110101100111011011000000010000101000001101110110101001122121222111121212111222212121112122211222112112212211112111212212221121211111111111111111111111", "positions_angstrom": [[4.548, 9.423, 6.237], [9.907, 3.611, 9.19], [1.286, 8.733, 8.846], [0.315, 2.386, 9.794], [4.002, 9.536, 12.003], [3.368, 0.404, 9.951], [8.358, 1.677, 8.407], [8.595, 7.397, 7.701], [8.01, 4.345, 7.512], [4.244, 5.926, 10.175], [7.079, 8.586, 5.748], [9.779, 1.714, 10.86], [4.397, 6.359, 8.624], [4.321, 5.8, 7.128], [4.978, 8.258, 12.041], [2.717, 10.098, 11.147], [8.761, 8.5, 10.153], [8.903, 4.282, 12.195], [9.45, 5.649, 11.568], [0.946, 1.65, 8.389], [9.346, 7.289, 9.16], [2.76, 8.645, 8.159], [5.876, 1.11, 9.586], [1.403, 0.489, 13.663], [8.089, 6.135, 5.521], [7.242, 4.876, 6.168], [6.547, 8.374, 11.729], [4.34, 1.615, 9.65], [1.964, 0.581, 12.162], [6.336, 0.711, 5.265], [4.252, 7.276, 11.034], [2.828, 5.232, 10.398], [6.229, 2.314, 7.305], [5.431, 3.461, 13.093], [2.535, 4.156, 12.855], [0.662, 1.818, 6.778], [0.393, 9.435, 6.171], [3.767, 2.085, 8.239], [6.037, 2.273, 5.707], [2.039, 2.406, 6.203], [8.977, 3.139, 7.976], [6.831, 1.205, 8.305], [8.793, 0.344, 13.699], [0.237, 0.528, 5.872], [6.647, 10.227, 7.684], [4.456, 2.57, 5.566], [3.451, 2.866, 6.822], [8.199, 8.377, 11.691], [1.895, 8.942, 5.73], [1.819, 4.493, 11.418], [9.952, 2.892, 6.694], [6.951, 3.549, 5.196], [3.434, 4.455, 7.104], [9.718, 8.455, 5.578], [8.378, 7.651, 6.113], [4.333, 2.7, 10.846], [1.479, 3.097, 10.656], [3.227, 8.516, 6.585], [8.54, 9.674, 12.615], [0.578, 5.511, 11.649], [9.088, 9.173, 17.751], [3.613, 6.975, 6.257], [6.988, 2.913, 11.019], [5.444, 5.032, 10.807], [6.135, 9.835, 6.187], [9.006, 5.946, 10.003], [0.512, 7.299, 9.023], [8.847, 7.011, 12.312], [0.296, 9.447, 7.785], [5.799, 5.492, 6.561], [5.601, 3.541, 11.428], [1.584, 9.209, 10.383], [1.478, 0.147, 22.275], [5.312, 8.901, 21.796], [1.231, 3.651, 20.11], [0.109, 0.151, 23.748], [6.53, 7.16, 20.14], [9.314, 1.896, 23.375], [1.477, 7.147, 22.274], [9.314, 8.895, 23.378], [0.725, 0.349, 16.226], [1.324, 8.932, 17.842], [1.276, 2.016, 18.093], [9.224, 7.11, 19.527], [5.358, 7.15, 23.754], [10.292, 5.277, 19.653], [8.169, 0.146, 23.803], [5.178, 5.348, 19.668], [2.589, 1.897, 21.991], [7.571, 7.073, 18.312], [3.919, 3.694, 19.894], [4.813, 7.715, 13.618], [0.11, 7.15, 23.748], [8.169, 3.647, 23.802], [4.062, 8.895, 23.379], [6.726, 7.147, 22.28], [5.854, 7.253, 16.169], [0.062, 5.403, 21.79], [2.654, 0.213, 18.593], [7.837, 1.897, 21.991], [3.993, 7.086, 19.998], [6.483, 0.212, 20.2], [3.452, 3.381, 14.397], [1.477, 3.647, 22.274], [5.112, 8.859, 19.761], [8.169, 7.146, 23.804], [5.358, 0.149, 23.752], [7.838, 5.398, 21.991], [3.358, 0.146, 16.529], [5.212, 2.028, 19.713], [7.84, 8.896, 21.992], [5.358, 3.649, 23.754], [4.061, 5.396, 23.38], [10.313, 3.184, 15.996], [3.715, 5.489, 18.06], [4.062, 1.896, 23.381], [7.655, 0.068, 18.583], [3.679, 8.904, 18.382], [0.063, 8.901, 21.791], [5.311, 5.402, 21.796], [7.876, 1.722, 13.306], [0.109, 3.648, 23.746], [2.917, 3.648, 23.802], [4.013, 0.259, 19.999], [1.813, 9.573, 14.318], [10.249, 1.918, 19.557], [6.413, 3.593, 20.164], [6.727, 0.146, 22.28], [9.187, 0.089, 19.978], [6.117, 1.212, 17.813], [4.197, 5.258, 15.004], [2.917, 0.146, 23.802], [2.584, 7.153, 18.522], [0.062, 1.902, 21.789], [2.591, 8.897, 21.988], [1.206, 0.088, 20.022], [9.314, 5.397, 23.376], [6.726, 3.647, 22.28], [5.311, 1.902, 21.796], [2.536, 3.815, 18.413], [1.249, 7.323, 20.076], [2.916, 7.147, 23.801], [10.386, 8.913, 19.532], [2.589, 5.397, 21.99], [4.712, 1.318, 16.72], [2.048, 1.791, 14.48], [7.533, 3.766, 15.266], [4.429, 6.999, 15.245], [10.321, 0.835, 13.592], [2.043, 9.478, 16.06], [5.123, 2.145, 15.206], [1.255, 2.112, 16.19], [6.58, 2.696, 14.246], [6.436, 5.543, 18.173], [8.929, 5.585, 17.337], [2.977, 7.758, 16.072], [3.815, 2.046, 18.102], [9.568, 0.015, 16.604], [9.087, 1.302, 17.76], [9.094, 4.508, 15.881], [1.185, 5.45, 18.22], [9.664, 5.577, 14.697], [9.261, 3.618, 19.486], [8.548, 2.658, 11.699], [2.542, 3.426, 16.235], [6.544, 8.865, 18.27], [8.489, 10.448, 15.227]]}, "structure_after_r2SCAN": {"cell_angstrom": [10.5, 10.5, 29.0], "elements": "O O Si Si O O O O O Si O O O Si Si Si O O Si O Si O O Si O Si O Si O O O O O O O Si Si O Si O Si Si Si O O O Si Si O Si O O O O Si O O Si O O O O O O Si O O O O O Si O Hf O O O O Hf Hf Hf O O O O O Hf O Hf O Hf O O O O Hf Hf O O Hf O O O Hf Hf Hf O O O O Hf O O Hf O O Hf Hf O O O O O O O O Hf O Hf O O O O Hf O O O Hf Hf O Hf O O Hf O Al O O W O Al O Al Al O O O O Al O W O O O Al O O O", "tags": "01011100010100111110101100111011011000000010000101000001101110110101001122121222111121212111222212121112122211222112112212211112111212212221121211111111111111111111111", "positions_angstrom": [[4.548, 9.423, 6.237], [9.91, 3.597, 9.197], [1.286, 8.733, 8.846], [0.353, 2.385, 9.78], [4.072, 9.514, 11.908], [3.383, 0.349, 9.86], [8.358, 1.677, 8.407], [8.595, 7.397, 7.701], [8.01, 4.345, 7.512], [4.294, 5.892, 10.155], [7.079, 8.586, 5.748], [9.85, 1.663, 10.83], [4.397, 6.359, 8.624], [4.321, 5.8, 7.128], [5.066, 8.263, 12.01], [2.767, 10.068, 11.087], [8.805, 8.503, 10.134], [8.909, 4.262, 12.129], [9.478, 5.637, 11.536], [0.946, 1.65, 8.389], [9.356, 7.282, 9.147], [2.76, 8.645, 8.159], [5.875, 1.069, 9.576], [1.581, 0.514, 13.595], [8.089, 6.135, 5.521], [7.242, 4.876, 6.168], [6.629, 8.434, 11.72], [4.346, 1.579, 9.63], [2.078, 0.611, 12.075], [6.336, 0.711, 5.265], [4.38, 7.19, 11.079], [2.865, 5.234, 10.368], [6.229, 2.314, 7.305], [5.623, 3.496, 12.968], [2.639, 4.197, 12.797], [0.662, 1.818, 6.778], [0.393, 9.435, 6.171], [3.767, 2.085, 8.239], [6.037, 2.273, 5.707], [2.039, 2.406, 6.203], [8.977, 3.139, 7.976], [6.831, 1.205, 8.305], [8.96, 0.371, 13.622], [0.237, 0.528, 5.872], [6.647, 10.227, 7.684], [4.456, 2.57, 5.566], [3.451, 2.866, 6.822], [8.274, 8.385, 11.675], [1.895, 8.942, 5.73], [1.863, 4.497, 11.39], [9.952, 2.892, 6.694], [6.951, 3.549, 5.196], [3.434, 4.455, 7.104], [9.718, 8.455, 5.578], [8.378, 7.651, 6.113], [4.386, 2.642, 10.851], [1.514, 3.099, 10.639], [3.227, 8.516, 6.585], [8.687, 9.661, 12.593], [0.604, 5.492, 11.613], [9.437, 9.246, 17.58], [3.613, 6.975, 6.257], [7.081, 2.866, 10.86], [5.517, 4.958, 10.651], [6.135, 9.835, 6.187], [9.015, 5.937, 9.98], [0.512, 7.299, 9.023], [8.873, 6.995, 12.284], [0.296, 9.447, 7.785], [5.799, 5.492, 6.561], [5.704, 3.495, 11.306], [1.595, 9.182, 10.387], [1.859, 0.247, 22.077], [5.694, 9.001, 21.597], [1.611, 3.749, 19.915], [0.49, 0.25, 23.549], [6.912, 7.262, 19.942], [9.696, 1.996, 23.177], [1.858, 7.247, 22.075], [9.696, 8.995, 23.179], [1.016, 0.426, 16.077], [1.656, 9.025, 17.692], [1.608, 2.101, 17.921], [9.599, 7.18, 19.319], [5.739, 7.25, 23.556], [10.689, 5.379, 19.483], [8.551, 0.246, 23.605], [5.566, 5.436, 19.456], [2.971, 1.997, 21.793], [7.95, 7.174, 18.103], [4.294, 3.798, 19.665], [4.921, 7.783, 13.598], [0.491, 7.25, 23.55], [8.55, 3.747, 23.604], [4.443, 8.995, 23.18], [7.107, 7.247, 22.082], [6.146, 7.272, 16.035], [0.443, 5.502, 21.592], [3.013, 0.304, 18.446], [8.219, 1.997, 21.793], [4.37, 7.16, 19.787], [6.853, 0.311, 20.009], [3.691, 3.404, 14.235], [1.858, 3.747, 22.076], [5.477, 8.939, 19.572], [8.55, 7.246, 23.606], [5.739, 0.249, 23.554], [8.22, 5.498, 21.792], [3.666, 0.193, 16.36], [5.571, 2.121, 19.517], [8.221, 8.996, 21.793], [5.739, 3.749, 23.556], [4.443, 5.496, 23.182], [10.6, 3.261, 15.847], [4.095, 5.59, 17.815], [4.444, 1.996, 23.182], [7.986, 0.153, 18.39], [4.029, 9.006, 18.229], [0.444, 9.001, 21.593], [5.693, 5.502, 21.598], [8.029, 1.725, 13.198], [0.49, 3.748, 23.548], [3.298, 3.748, 23.604], [4.381, 0.357, 19.84], [2.034, 9.59, 14.211], [10.591, 2.013, 19.373], [6.784, 3.675, 19.962], [7.108, 0.246, 22.082], [9.537, 0.171, 19.794], [6.44, 1.286, 17.626], [4.48, 5.252, 14.851], [3.299, 0.246, 23.604], [2.943, 7.24, 18.331], [0.443, 2.002, 21.591], [2.972, 8.997, 21.789], [1.562, 0.189, 19.85], [9.695, 5.497, 23.178], [7.107, 3.747, 22.082], [5.692, 2.002, 21.598], [2.893, 3.913, 18.205], [1.615, 7.406, 19.894], [3.298, 7.246, 23.603], [10.735, 9.002, 19.355], [2.971, 5.497, 21.791], [5.017, 1.356, 16.555], [2.278, 1.824, 14.348], [7.809, 3.848, 15.082], [4.676, 6.98, 15.2], [10.493, 0.844, 13.536], [2.325, 9.536, 15.942], [5.387, 2.186, 15.056], [1.534, 2.188, 16.051], [6.804, 2.774, 14.119], [6.838, 5.626, 17.983], [9.261, 5.754, 17.016], [3.229, 7.772, 16.011], [4.141, 2.106, 17.927], [9.867, 0.099, 16.443], [9.424, 1.393, 17.597], [9.397, 4.587, 15.639], [1.553, 5.548, 18.026], [10.002, 5.558, 14.388], [9.643, 3.739, 19.27], [8.617, 2.638, 11.594], [2.84, 3.484, 16.076], [6.89, 8.953, 18.068], [8.674, 10.518, 15.166]]}, "run_times": ["melt and quench of 2 cells with the learned potential PET-MAD, 64 runs (167 atoms): 2,477 to 5,431 s each on 4 vCPUs (AMD EPYC, Intel Xeon).", "r²SCAN relaxation, 128 runs (167 atoms): 90 to 1,024 s each on 16 vCPUs (AMD EPYC, Intel Xeon).", "HSE06 single point, 4 runs (167 atoms): 403 to 511 s each on 16 vCPUs (AMD EPYC)."]}